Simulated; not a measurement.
{"formula": "C32H26Mn2N4O10", "space_group": "P-1", "property": "magnetic ordering temperature, exchange couplings and magnons", "method": {"name": "r²SCAN+rVV10 fit to collinear orders' energies, with a classical Monte Carlo", "program": "The DFT code and UppASD 6.0.2", "known_error": "On insulators in our tests, it came within a quarter of the measured ordering temperature for 8 of 17, and was mostly too high."}, "notes": ["These values belong to the calculated collinear order, which may well not be the real one, and another order would have others.", "The couplings are from the energies of collinear orders, with the relaxed crystal held. 18 runs were made, in cells of up to 148 atoms. The k-meshes have 8 to 18 points.", "The model leaves out anisotropy, which can hold a collinear order against a small gain.", "The Curie–Weiss temperature is much rougher than an ordering temperature, and can have the wrong sign where couplings compete.", "A coupling's neighbours are the number of such pairs that an atom of its first site has, on average.", "With the same couplings, quantum spins S would have mean-field and Curie–Weiss temperatures (S + 1)/S times as large as these classical ones.", "For Cr, Mn, Fe and Ni, r²SCAN's couplings are about 1.2 to 2.2 times too strong (judging by Alaei et al., arXiv:2504.15764). Classical spins order too low, which partly hides that in the temperature.", "The remaining notes are on the crystal's structure and ground state.", "Without a U, the gap in r²SCAN+rVV10 of a compound with moments on an open d shell can be several times too narrow.", "r²SCAN+rVV10 can choose the wrong magnetic order, or give one to a crystal that really has none."], "caution": "Some of these results are doubtful; see the notes after them.", "structure": {"cell": {"a": 7.488, "b": 9.703, "c": 10.762, "alpha": 84.64, "beta": 71.93, "gamma": 68.71}, "sites": [["N", "2i", 0.0009, 0.3173, 0.4101], ["N", "2i", 0.1868, 0.441, 0.7094], ["H", "2i", 0.0845, 0.8673, 0.079], ["H", "2i", 0.0972, 0.0699, 0.6439], ["H", "2i", 0.1929, 0.7286, 0.2158], ["H", "2i", 0.1489, 0.5824, 0.0273], ["H", "2i", 0.2154, 0.1124, 0.401], ["H", "2i", 0.2196, 0.3245, 0.8755], ["H", "2i", 0.299, 0.0288, 0.9901], ["H", "2i", 0.3022, 0.9923, 0.8323], ["H", "2i", 0.3416, 0.4348, 0.0326], ["H", "2i", 0.3446, 0.8761, 0.4865], ["H", "2i", 0.3721, 0.7412, 0.6906], ["H", "2i", 0.4566, 0.4812, 0.1994], ["H", "2i", 0.5241, 0.1165, 0.7578], ["Mn", "2i", 0.0728, 0.3519, 0.2001], ["C", "2i", 0.0251, 0.173, 0.6015], ["C", "2i", 0.0576, 0.8348, 0.8932], ["C", "2i", 0.0881, 0.9255, 0.9872], ["C", "2i", 0.0893, 0.1952, 0.4668], ["C", "2i", 0.1353, 0.7169, 0.3205], ["C", "2i", 0.1582, 0.5745, 0.5144], ["C", "2i", 0.2316, 0.586, 0.3777], ["C", "2i", 0.2573, 0.4461, 0.578], ["C", "2i", 0.2806, 0.3247, 0.7699], ["C", "2i", 0.2894, 0.9475, 0.9303], ["C", "2i", 0.4025, 0.4692, 0.3041], ["C", "2i", 0.4261, 0.3326, 0.5022], ["C", "2i", 0.4503, 0.2071, 0.7031], ["C", "2i", 0.4712, 0.8084, 0.925], ["C", "2i", 0.4957, 0.3468, 0.3642], ["C", "2i", 0.4778, 0.7891, 0.4309], ["O", "2i", 0.0328, 0.712, 0.9341], ["O", "2i", 0.0505, 0.881, 0.7827], ["O", "2i", 0.1995, 0.4955, 0.0782], ["O", "2i", 0.3627, 0.1907, 0.1545], ["O", "2i", 0.4479, 0.7049, 0.9994]], "relaxed_in": "r²SCAN+rVV10", "starting_structure": "a measured one from the Crystallography Open Database"}, "values": {"curie_temperature_K": null, "mean_field_temperature_K": null, "curie_weiss_temperature_K": -0.16, "model_keeps_the_order": false, "magnon_bandwidth_meV": null, "mean_spins_with_what_they_induce_μB": {"Mn": 5.0}, "chief_couplings": [{"pair": "Mn–Mn", "distance_Å": 5.13, "neighbours": 1, "J_meV": -0.04}, {"pair": "Mn–Mn", "distance_Å": 6.92, "neighbours": 1, "J_meV": 0.07}, {"pair": "Mn–Mn", "distance_Å": 7.49, "neighbours": 2, "J_meV": -0.01}, {"pair": "Mn–Mn", "distance_Å": 7.85, "neighbours": 1, "J_meV": -0.03}, {"pair": "Mn–Mn", "distance_Å": 7.92, "neighbours": 1, "J_meV": 0.0}, {"pair": "Mn–Mn", "distance_Å": 8.95, "neighbours": 1, "J_meV": -0.01}]}, "ground_state": {"method": "r²SCAN+rVV10", "program": "dft", "energy_above_hull_meV_per_atom": 163, "magnetic_order": "ferromagnetic", "kind_of_order_is_decided_in_this_method": false}, "notes_on_the_results": {"notes": ["They are fitted to E = −Σ J e·e over pairs of unit vectors, so a positive J favours parallel spins. There are 7 couplings, out to 9.0 Å, which take in those of longer bonds. Of the couplings, 1 is too small to tell from none, and taken as none. The fit misses the energies by 0.00 meV per spin, where those energies span 0.14 meV per spin. One of the orders lies 0.08 meV per spin below the calculated order.", "All of one atom's couplings add up to: Mn −0.04 meV.", "Cooled in UppASD, the model ends in a spiral with a period of about 8.9 Å, 0.09 meV per spin below this order. In that state the Mn–Mn pairs at 5.13 Å that are parallel in this order have a mean cosine of −0.90, and the Mn–Mn pairs at 7.85 Å that are parallel in this order have a mean cosine of −0.58.", "In a classical Monte Carlo (UppASD) the cooled state orders at 0.17 K, against 0.49 K in mean field. Since that state isn't the collinear order that was calculated, neither of its temperatures is given as a value.", "The remaining notes are on the crystal's structure and ground state.", "The magnetic order is undecided, since the lowest states are too close to rank with confidence.", "The gap depends on the order: in r²SCAN+rVV10 and on the same k-points, another state, with opposed spins and no net moment, has a gap that is 0.09 eV wider."]}, "run_times": {"this_property": ["r²SCAN+rVV10 single point, 18 runs (spin-polarised): from 20 s (74 atoms, 18 k-points) to 49 s (148 atoms, 12 k-points) on 16 vCPUs (AMD EPYC), summing to 11 min.", "UppASD, classical Heisenberg Monte Carlo temperature scan with the model's ground state (2 spins and 7 couplings per cell, supercells of some thousands of spins): 29 s on 16 vCPUs (AMD EPYC).", "Together these used 3.1 vCPU-hours."]}}